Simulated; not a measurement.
{"formula": "CaNbO4", "space_group": "P-1", "property": "surface energy and band edges", "of": {"face": "(1 0 0)", "termination": "O, with O at 0.83 Å and Ca at 0.97 Å beneath it as cut"}, "method": {"name": "r²SCAN on a slab, with HSE06 for the band edges that are marked so", "program": "dft", "known_error": "In our tests on ten faces, ionisation energies were on average 0.4 eV off in HSE06 and 0.8 in r²SCAN, and up to 1.1 and 1.7 too low (MgO), and seven faces' affinities 0.3 and 0.4 eV off on average, and up to 0.9 and 1.2; the surface energy is untested."}, "notes": ["The cut parts a slightly buckled plane of atoms, and a face that ends in the whole plane can have very different values.", "The cut breaks 12.2 Ca–O (2.37 to 2.42 Å) and 6.1 Nb–O (2.05 Å) bonds per nm², for the two new faces together.", "The slab is bare and stoichiometric. A learned potential (PET-OMat) chose its cut and starting positions, from which r²SCAN relaxed it, with its middle held. A reconstruction may have been missed.", "The remaining notes are on the crystal's structure and ground state.", "In a wide-gap oxide of Ti, V, Nb, Ta, Mo or W, the gap in r²SCAN is typically 0 to 15% below the measured edge of absorption, by our tests."], "values": {"surface_energy_J_per_m2": 0.92, "ionisation_energy_eV": 7.04, "electron_affinity_eV": 3.51, "ionisation_energy_hse06_eV": 7.87, "electron_affinity_hse06_eV": 3.18, "gap_at_face_eV": 3.53, "tensile_surface_stress_averaged_over_directions_N_per_m": 0.9, "outer_atoms_move_out_from_slab_middle_A": {"O": -0.04}}, "structure": {"cell": {"a": 5.289, "b": 5.408, "c": 6.408, "alpha": 70.84, "beta": 78.31, "gamma": 83.44}, "sites": [["Ca", "2i", 0.2029, 0.4249, 0.235], ["Nb", "2i", 0.2723, 0.0827, 0.8496], ["O", "2i", 0.0158, 0.8058, 0.9269], ["O", "2i", 0.1766, 0.3476, 0.6175], ["O", "2i", 0.4873, 0.0544, 0.3848], ["O", "2i", 0.4966, 0.7532, 0.041]], "relaxed_in": "r²SCAN", "starting_structure": "a calculated one from the Alexandria database", "slab": {"atoms": 36, "thickness_A": 15.5, "surface_cell": {"a": 5.41, "b": 6.41, "gamma": 70.8}}}, "ground_state": {"method": "r²SCAN", "program": "dft", "energy_above_hull_meV_per_atom": 67, "magnetic_order": "none"}, "run_times": {"this_property": ["The learned potential PET-OMat, first guess at the structure, which DFT may not use (12 atoms): 11 s on 4 vCPUs (AMD EPYC).", "The learned potential PET-OMat, screening and relaxations of candidate slabs, 3 runs (at most 128 atoms): from 70 s (1 face) to 7.8 min (14 faces) on 16 vCPUs (AMD EPYC), summing to 11 min.", "r²SCAN relaxation in a fixed cell, 7 runs (cell with vacuum): from 11 s (24 atoms, 9 k-points, 7 steps) to 49 s (36 atoms, 49 k-points, 5 steps) on 16 vCPUs (AMD EPYC), summing to 3.1 min.", "r²SCAN single point, 8 runs: from 9 s (12 atoms, 6×6×6 k-mesh) to 57 s (36 atoms, 110 k-points, cell with vacuum) on 16 vCPUs (AMD EPYC), summing to 3.0 min.", "r²SCAN single point, 5 runs: from 10 s (12 atoms, 84 k-points) to 29 s (24 atoms, 16 k-points, cell with vacuum) on 4 vCPUs (AMD EPYC), summing to 91 s.", "r²SCAN single point with band energies, 2 runs (cell with vacuum): 25 s (36 atoms, 16 k-points, bands at 29 k-points) and 45 s (60 atoms, 12 k-points, bands at 20 k-points) on 16 vCPUs (AMD EPYC).", "r²SCAN single point with band energies, 2 runs (12 atoms, bands at 1 k-point): 7 s (36 k-points) and 9 s (48 k-points) on 4 vCPUs (AMD EPYC).", "HSE06 single point with band energies (12 atoms, 36 k-points, bands at 7 k-points): 18 s on 16 vCPUs (AMD EPYC).", "HSE06 single point, 3 runs (cell with vacuum): from 25 s (24 atoms, 6 k-points) to 60 s (24 atoms, 16 k-points) on 16 vCPUs (AMD EPYC), summing to 2.0 min.", "Together these used 5.5 vCPU-hours.", "These runs were for 3 cuts of its faces together."]}}